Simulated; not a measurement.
{"film": "amorphous In–Ga oxide (In:Ga = 1:2)", "defect": "an oxygen vacancy", "method": "Plane-wave PAW DFT in VASP 6.6.1, with the potentials In_d, Ga_d_GW, Zn, O and H, at 450 eV, in a periodic amorphous cell of about 72 metal atoms, made self-consistent at the one k-point (¼, ¼, ¼). Each run begins with a rough one in PBEsol, which in a charged cell gives a BRMIX warning, as it starts from neutral atoms. Every run is a single point at a structure that r²SCAN relaxed in our DFT code, in a cell that a learned potential had quenched. A defect's structure is a minimum from a search about one site. It needn't be the lowest there, nor its charge the stable one. The cell has one defect for about 100 O, and a uniform background cancels any charge. Its O are matched to the perfect film's by the least movement, which also names any vacant site, and a distance from the defect is from the nearest of that site and its H. r²SCAN and LAK are meta-GGAs, and HSE06 is a screened hybrid. A hyperfine coupling, as ESR or ENDOR sees it, is between the cell's one unpaired electron and a nucleus, with the atoms at rest, scalar relativity and no spin–orbit coupling. It has an isotropic (Fermi contact) part and a dipolar one, and its principal values include both. The core's polarisation is included for O, and left out for the metals. The nuclear g-factors are 5.586 for ¹H, −0.758 for ¹⁷O, 1.231 for ¹¹⁵In, 1.344 for ⁶⁹Ga and 0.350 for ⁶⁷Zn, from PySCF's table. An atom's spin is that within its own sphere, so the atoms' spins add up to less than one, and H's small sphere holds only about 37% of a neutral H atom's. The spread is the share of the atoms over which the spin lies, by the participation ratio of their spins' sizes. The pattern's standard deviation is that in field of all the ESR lines together, resolved splittings included, from the couplings of all the cell's In, Ga and H, taken as those isotopes, over all directions, at a g of 2 and in a much greater field. It isn't one line's width, and where one nucleus gives most of it, ESR may see separate lines. In, Ga and Zn count as bonded to O within 2.65, 2.35 and 2.5 Å, and to H within 2.45, 2.2 and 2.25, and H to O within 1.3.", "film's_making": "The film is modelled by 8 cubic, periodic and stoichiometric cells of 180 atoms, with no surface and no hydrogen of their own. A learned potential cooled each from a melt, at 10 K/ps from 1,900 to 700 K, at no pressure. r²SCAN relaxed the cells to zero pressure, though a cube keeps a shear stress of about 1 GPa, and aged them: it put a vacancy (neutral, and +2) or a proton at each O, or a hydride beside each metal atom, relaxed, undid that and relaxed again, and kept any form that was over 0.04 eV lower with no O–O or metal–metal bond. A wider search can still find lower ones. A sputtered or ALD film isn't made so, and its structure may differ.", "known_errors": "Such a form is almost never the stable one, and many sites have none. Of about 2,100, 99% lay over the mean of the two neighbouring charges in HSE06, and a neutral H atom by 1.7 to 3.2 eV. In eight small radicals in r²SCAN, each element's largest principal values were on average within 3% of those of PySCF with all electrons. In another, whose spin lies in a p orbital of O, r²SCAN's isotropic part there was 50% too large, and HSE06's 4%. At a Zn with spin in its d shell, the core's term that is left out can exceed the isotropic coupling. In six defects' cells in r²SCAN, four k-points moved the largest isotropic coupling by at most 3%, though in three the gap closed, so a larger cell, which wasn't tried, might not hold the electron so. LAK's and HSE06's values are at r²SCAN's structure, and would differ at their own. No second code has repeated a film.", "lab_check": "Against the largest principal values at ten nuclei, of interstitial Zn in ZnSe, H in CaF₂, muonium in MgO and the radicals ZnH, GaO and InO, HSE06's median miss was 5%, with eight within 30%, which passes our bars of 15% and three quarters. r²SCAN's was 5%, and LAK's 6%. But the only Ga and In among them, in GaO and InO, were 46 and 68% too small in HSE06, 30 and 44% in r²SCAN, and 10 and 12% in LAK. We found no measured coupling of a vacancy, or in a film.", "series": "Hyperfine couplings: oxygen vacancies in amorphous In–Ga oxide (In:Ga = 1:2)", "cell": {"name": "cell 1, site 152", "atoms_with_no_defect": "In24 Ga48 O108", "side_Å": 13.02, "film's_density_g/cm³": 5.82}, "charge": "+1", "metals_about_the_vacant_site_in_the_perfect_film": "InGa2", "about_this_form": ["A wider search in r²SCAN has since found a lower form at this site and charge."], "electrons": "one more than O²⁻, OH⁻, H⁻ and H₂ need", "spin's_spread": {"r²SCAN": 0.048, "LAK": 0.048, "HSE06": 0.041}, "atom_with_the_most_spin_in_its_sphere": {"r²SCAN": "In 2", "LAK": "In 2", "HSE06": "In 2"}, "nuclei,_which_are_any_H_and_the_atoms_with_the_most_spin_or_contact_density": [{"nucleus": "¹¹⁵In of atom 2", "neighbours": "O at 1.99, 2.04 and 2.10 Å; nearest metal Ga at 2.82 Å", "from_the_defect_Å": 2.17, "in_the_perfect_film": "O at 2.05, 2.05, 2.15, 2.15 and 2.28 Å; nearest metal Ga at 3.02 Å", "moved_from_there_Å": 0.12, "spin_in_s,_p_and_d": {"r²SCAN": "0.055 0.088 0.009", "LAK": "0.059 0.097 0.006", "HSE06": "0.067 0.093 0.010"}, "isotropic_coupling_MHz": {"r²SCAN": 1585, "LAK": 1628, "HSE06": 1784}, "principal_values_MHz": {"r²SCAN": [1489, 1492, 1774], "LAK": [1528, 1531, 1827], "HSE06": [1679, 1681, 1993]}}, {"nucleus": "⁶⁹Ga of atom 52", "neighbours": "O at 1.82, 1.82 and 1.86 Å; nearest metal In at 2.82 Å", "from_the_defect_Å": 1.54, "in_the_perfect_film": "O at 1.81, 1.84, 1.85 and 1.86 Å; nearest metal Ga at 2.93 Å", "moved_from_there_Å": 0.43, "spin_in_s,_p_and_d": {"r²SCAN": "0.042 0.084 0.015", "LAK": "0.043 0.083 0.014", "HSE06": "0.044 0.089 0.016"}, "isotropic_coupling_MHz": {"r²SCAN": 772, "LAK": 788, "HSE06": 799}, "principal_values_MHz": {"r²SCAN": [710, 715, 890], "LAK": [722, 727, 915], "HSE06": [735, 740, 923]}}, {"nucleus": "¹⁷O of atom 124", "neighbours_(and_how_many_O_each_metal_has)": "Ga at 1.86 Å (3 O), Ga at 1.89 Å (4 O), Ga at 2.00 Å (4 O)", "from_the_defect_Å": 2.86, "in_the_perfect_film": "Ga at 1.81 Å (4 O), Ga at 1.85 Å (4 O), In at 2.28 Å (5 O)", "moved_from_there_Å": 1.4, "spin_in_s,_p_and_d": {"r²SCAN": "0.004 0.077 0.000", "LAK": "0.004 0.078 0.000", "HSE06": "0.004 0.075 0.000"}, "isotropic_coupling_MHz": {"r²SCAN": -33.5, "LAK": -38.1, "HSE06": -32.7}, "principal_values_MHz": {"r²SCAN": [-17.6, -18.3, -64.6], "LAK": [-22.9, -23.7, -67.8], "HSE06": [-17.0, -17.7, -63.4]}}, {"nucleus": "¹⁷O of atom 89", "neighbours_(and_how_many_O_each_metal_has)": "Ga at 1.94 Å (5 O), In at 2.04 Å (3 O), In at 2.29 Å (7 O)", "from_the_defect_Å": 4.13, "in_the_perfect_film": "Ga at 2.02 Å (5 O), Ga at 2.11 Å (5 O), In at 2.15 Å (5 O), In at 2.33 Å (7 O)", "moved_from_there_Å": 0.46, "spin_in_s,_p_and_d": {"r²SCAN": "0.002 0.056 0.000", "LAK": "0.002 0.058 0.000", "HSE06": "0.002 0.052 0.000"}, "isotropic_coupling_MHz": {"r²SCAN": -12.2, "HSE06": -10.4}, "principal_values_MHz": {"r²SCAN": [-0.6, -1.5, -34.5], "LAK": [-3.8, -4.7, -36.5], "HSE06": [-0.2, 0.4, -31.3]}}, {"nucleus": "⁶⁹Ga of atom 45", "neighbours": "O at 1.86, 1.90, 1.92, 1.98 and 2.07 Å; nearest metal Ga at 2.87 Å", "from_the_defect_Å": 4.14, "in_the_perfect_film": "O at 1.83, 1.83, 1.85 and 1.89 Å; nearest metal Ga at 2.84 Å", "moved_from_there_Å": 0.28, "spin_in_s,_p_and_d": {"r²SCAN": "0.001 0.001 0.001", "LAK": "0.001 0.002 0.001", "HSE06": "0.001 0.001 0.001"}, "isotropic_coupling_MHz": {"r²SCAN": 14.4, "LAK": 14.1, "HSE06": 12.4}, "principal_values_MHz": {"r²SCAN": [12.7, 13.1, 17.4], "LAK": [12.1, 12.5, 17.5], "HSE06": [10.9, 11.2, 15.2]}}, {"nucleus": "¹¹⁵In of atom 13", "neighbours": "O at 2.02, 2.08, 2.15, 2.16 and 2.24 Å; nearest metal Ga at 3.35 Å", "from_the_defect_Å": 3.83, "in_the_perfect_film": "O at 2.02, 2.11, 2.14, 2.17 and 2.18 Å; nearest metal Ga at 3.27 Å", "moved_from_there_Å": 0.14, "spin_in_s,_p_and_d": {"r²SCAN": "0.000 -0.001 0.000", "LAK": "-0.001 -0.001 0.000", "HSE06": "0.000 0.000 0.000"}, "isotropic_coupling_MHz": {"r²SCAN": -13.0, "LAK": -15.6, "HSE06": -9.7}, "principal_values_MHz": {"r²SCAN": [-12.6, -13.0, -13.3], "LAK": [-15.3, -15.6, -15.9], "HSE06": [-9.4, -9.7, -9.9]}}], "ESR_pattern's_standard_deviation_mT": {"whole": {"r²SCAN": 166.1, "LAK": 170.7, "HSE06": 186.5}, "without_the_nucleus_that_adds_most": {"r²SCAN": 31.1, "LAK": 31.8, "HSE06": 32.2}}, "run_times": ["r²SCAN single point with spin, and hyperfine couplings, in VASP (179 atoms): 2,154 s on 16 vCPUs (AMD EPYC).", "LAK single point with spin, and hyperfine couplings, in VASP (179 atoms): 2,574 s on 16 vCPUs (AMD EPYC).", "HSE06 single point with spin, and hyperfine couplings, in VASP (179 atoms): 3,415 s on 32 vCPUs (AMD EPYC)."]}